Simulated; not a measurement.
{"formula": "Zr2Ni3Si", "space_group": "P6_3/mmc", "property": "orbital make-up of the electronic states", "method": {"name": "r²SCAN, with Löwdin's projections of the states", "program": "our DFT code", "known_error": "In our tests on 61 crystals, our DFT code and VASP agreed within 0.05 eV on a centre and 1 point on a share nine times in ten, but another choice of orbitals often changes a share by 10 to 60% of itself, and typically moves a centre by 0.1 eV, or by 0.3 for an early metal's d and 0.7 for a metal's p."}, "notes": ["Our DFT code projects the states on free atoms' orbitals, made orthogonal by Löwdin's method, and our own script averages over energy, so counts and shares are approximate.", "A shell's centre is the mean energy of the middle 80% of its filled states, over all its element's atoms, and its marks are the means around their 10% and 90% points. Its count includes its share of the bonds, so a formally empty shell has one too.", "Energies are from the Fermi level, and states are counted down to −12 eV, or −17 for Zr 4d and Si 3p. A shell may have gaps between its marks, so its centre is a mean and needn't be a level. Weight in a distant band can pull a mark far out, and the centre too.", "Densities of states are of both spins, and are converged to about 5%, except beside narrow peaks and in dips. Those at the Fermi level are averaged over about 0.1 eV, so beside a steep edge they take in its tail.", "The rest of the states lies in shells that aren't named, such as most elements' outer s, or in no orbital, as between the atoms. Most metals' empty p shells aren't projected on, so their neighbours' counts and shares take in part of that weight."], "structure": {"cell": {"a": 5.001, "c": 7.748}, "sites": [["Zr", "4f", "1/3", "2/3", 0.0534], ["Ni", "6h", 0.8328, 0.6656, 0.25], ["Si", "2a", 0, 0, 0]], "relaxed_in": "r²SCAN", "starting_structure": "a calculated one from the Materials Project"}, "values": {"filled_shells": {"Zr 4d": {"electrons_per_atom": 3.2, "centre_eV": -2.67, "lower_mark_eV": -5.5, "upper_mark_eV": -0.4}, "Ni 3d": {"electrons_per_atom": 8.8, "centre_eV": -2.46, "lower_mark_eV": -3.9, "upper_mark_eV": -1.1}, "Si 3p": {"electrons_per_atom": 3.2, "centre_eV": -4.07, "lower_mark_eV": -6.3, "upper_mark_eV": -1.0}}, "states_at_the_fermi_level_per_eV_per_atom": 0.77, "mean_states_per_eV_per_atom_in_ranges_from_the_fermi_level": {"−1.5 to 0 eV": 0.81, "−0.3 to 0 eV": 0.66, "0 to 0.3 eV": 1.09, "0 to 1.5 eV": 0.8}, "shares_at_the_fermi_level_percent": {"Zr 4d": 45, "Ni 3d": 38, "Si 3p": 4, "the rest": 14}, "states_at_the_fermi_level_per_eV_per_atom_of_its_element": {"Zr 4d": 1.03, "Ni 3d": 0.58, "Si 3p": 0.16}}, "ground_state": {"method": "r²SCAN", "program": "our DFT code", "energy_above_hull_meV_per_atom": 52, "magnetic_order": "none"}, "notes_on_the_results": {"notes": ["Within 1.5 eV of the Fermi level the density of states, per eV and atom and averaged over about 0.1 eV, is highest (1.97) at the lower end of that range. Within 1.5 eV of the Fermi level it is lowest (0.21) at +1.00 eV."]}, "run_times": {"this_property": ["Our DFT code, r²SCAN single point with density of states (12 atoms, 320 k-points, 2,025-point k-mesh for the density of states): 15 s on 16 vCPUs (AMD EPYC)."]}}